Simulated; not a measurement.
{"step": "BH3* + F* → BH2* + HF*", "face": "Ir(211)", "about": "Part of a network of reactions for the thermal atomic layer deposition of Ir on itself. The slab was cut from the crystal at rev-vdW-DF2's lattice (a = 3.859 Å), and is 8.5 Å thick, with its lowest 50% of atoms held. It has (111) terraces three atoms wide, between (100) steps. In rev-vdW-DF2's tests of this slab with Cl, CO and an adatom, a finer k-mesh than the energies' moved an energy of adsorption by up to 0.008 eV (0.4%), a wider cell (where the site was the same) by 0.009 eV (0.5%), and more held layers by 0.02 eV (1.2%), where the percentages are of those energies' mean size.", "method": "Plane-wave PAW DFT in our DFT code. rev-vdW-DF2 made the structures and vibrations, from starts that learned potentials proposed, and r²SCAN+rVV10, optB88-vdW and RPBE are single points on those structures. optB88-vdW is close kin to rev-vdW-DF2, so their agreement shows little, and RPBE has no dispersion, so it binds large fragments too weakly. A star marks what is adsorbed. Each fragment is alone in its cell on a clean face, where a film that grows is crowded and rough. Energies are electronic, with no zero-point energy unless they say so. The slab is Ir72, with its lowest 36 atoms held, in a cell of 1.09 nm² by 25 Å, with a dipole correction. Its k-mesh is 2×2 shifted for structures and 3×3 shifted for energies, which are extrapolated from a Gaussian smearing of 0.2 eV. Each energy had a search for lower electronic states. rev-vdW-DF2's also tested for a magnet, and the other methods have spin only where it found one. Wavenumbers are with the slab held still, so by the reduced mass the stretch of a bond to one of its atoms is too low, by up to about half where that atom is much the lighter. Reactants and products are each at their lowest found, and apart, from runs that aren't among those timed here. Atoms count as bonded within 1.22 times the sum of their covalent radii plus 0.1 Å, and hollows of different stacking aren't told apart.", "search": "The learned potential PET-MAD began 18 scans and 40 guesses with the bonds half made, and refined the lowest, which it also tried at 24 other places. Another learned potential climbed from 32 copies of the lowest tops. DFT tried 3 of the lowest paths, and a lower one may exist. Moves between sites and conformers are taken to be faster than the step. One calculator jumped between all these structures, which is the likely cause of any warning on its trajectory's energy.", "known_errors": ["Against 15 barriers of small molecules on Ru, Rh, Ir and NiAl, derived from measurements (three are those of functionals that match molecular beams, one of them RPBE), the mean absolute error was 0.41 eV (46% of the mean size) in rev-vdW-DF2, 0.50 (55%) in r²SCAN+rVV10, 0.35 (39%) in optB88-vdW and 0.16 (18%) in RPBE. On average rev-vdW-DF2 put the 7 from the gas 0.56 eV (77%) too low, the 5 splittings on the surface 0.29 eV (31%) too low and the 3 recombinations 0.28 eV (22%) too high. In rev-vdW-DF2, 29 differences between them of over 0.2 eV (0.87 on average) were 58% off, and 86% had the right sign. So rev-vdW-DF2 missed our pass mark (0.2 eV and 25%, with differences under 50% off and 85% right in sign). RPBE met it. Trends between faces are barely tested. No measured case had a halogen, a precursor or a large ligand, or was on Mo or a silicide.", "A random 162 steps were searched again on PET-MAD alone, about three times as hard and from another seed. In rev-vdW-DF2 its top was over 0.1 eV lower (about 14% of a typical barrier) in 24, and that much higher in 11. Only 10 of the lower ones were converged saddles that lead to the products, and those were at most 0.5 eV lower.", "As a test of the program alone, VASP made r²SCAN+rVV10 single points on the same structures for 1099 steps of smaller fragments without spin. Its barriers differed from our DFT code's by a mean 0.004 eV (0.6% of their mean size), and by at most 0.03."], "outcome": "The top is a saddle that was converged on DFT's forces, with a negative curvature along its mode. DFT relaxations from its two sides gave the structures before and after it. Those could stop at 0.05 eV/Å, so either may be a shelf and no true minimum. The B–H distance is already 1.59 Å in the minimum before this saddle, which is past what counts as a bond. ", "top_above_the_reactants_eV": {"rev-vdW-DF2": 0.67, "r²SCAN+rVV10": 0.76, "optB88-vdW": 0.64, "RPBE": 0.58, "range": "0.18 eV, 27% of their mean size (0.12 eV without RPBE)"}, "reaction_energy_eV": {"rev-vdW-DF2": 0.08, "r²SCAN+rVV10": 0.13, "optB88-vdW": 0.11, "RPBE": -0.07, "range": "0.20 eV, of values near zero (0.05 eV without RPBE)", "signs": "differ, but only by RPBE's"}, "rates": {"about": "By transition-state theory, at kT/h over the highest in free energy of the top and the two sides, with no tunnelling, diffusion or count of equivalent paths. Where two fragments meet, a constant is per site, and is to be multiplied by both coverages. The adsorbate's atoms vibrate harmonically on a rigid slab, with imaginary modes and those under 50 cm⁻¹ raised to that, which understates the entropy of what is loosely bound.", "°C": [200, 300, 400], "forward": {"rev-vdW-DF2_zero_point_change_to_the_top_eV": -0.09, "rev-vdW-DF2_prefactor_over_the_top_at_300_°C_per_s": "1.8e+13", "log10_rate_constant_per_s": {"rev-vdW-DF2": [7.0, 8.2, 9.0], "r²SCAN+rVV10": [6.0, 7.3, 8.3], "optB88-vdW": [7.3, 8.4, 9.2], "RPBE": [7.9, 8.9, 9.6], "range": [1.9, 1.6, 1.3], "range_without_RPBE": [1.3, 1.1, 0.9]}}, "backward": {"rev-vdW-DF2_zero_point_change_to_the_top_eV": -0.1, "rev-vdW-DF2_prefactor_over_the_top_at_300_°C_per_s": "1.1e+12", "log10_rate_constant_per_s": {"rev-vdW-DF2": [6.9, 7.8, 8.4], "r²SCAN+rVV10": [6.4, 7.4, 8.1], "optB88-vdW": [7.4, 8.2, 8.8], "RPBE": [6.1, 7.2, 7.9], "range": [1.3, 1.0, 0.9], "range_without_RPBE": [1.0, 0.8, 0.7]}}}, "in_rev-vdW-DF2": {"apart": {"BH3*": "B to 3 Ir; H to 1 Ir (×3)", "F*": "F to 2 Ir", "BH2*": "B to 3 Ir; H to 1 Ir (×2)", "HF*": "no bond to the slab"}, "along_the_path": {"before": {"eV_against_the_top_on_the_structures_mesh": -0.6, "parting_B1–H3_Å": 1.59, "forming_H3–F5_Å": 3.02, "bonded": "B to 2 Ir; H to 1 Ir (×2); F to 1 Ir"}, "top": {"eV_against_the_top_on_the_structures_mesh": 0.0, "parting_B1–H3_Å": 1.91, "forming_H3–F5_Å": 1.34, "bonded": "B to 2 Ir; H to 1 Ir (×2); F to 1 Ir"}, "after": {"eV_against_the_top_on_the_structures_mesh": -0.67, "parting_B1–H3_Å": 4.25, "forming_H3–F5_Å": 0.95, "bonded": "B to 2 Ir; H to 1 Ir"}}, "at_the_top": {"bonds_to_the_slab_Å": {"B1–Ir(s)": [2.04, 2.12], "H2–Ir(s)": [1.67], "H3–Ir(s)": [1.82], "F5–Ir(s)": [2.16]}, "own_bonds_Å": {"B1–H2": 1.5, "B1–H4": 1.2}, "bader_charge_e": -0.12, "bader_charges_e": {"B1": 0.93, "H2": -0.17, "H3": 0.28, "H4": -0.54, "F5": -0.61}, "work_function_eV": {"clean": 5.53, "with_it": 5.63}, "d_band_centre_of_the_bonded_atoms_when_clean_eV": -2.03, "largest_move_of_a_slab_atom_Å": 0.12, "wavenumbers_cm-1": "985i 121 131 238 285 373 384 561 592 611 692 914 1090 1917 2567", "structure_Å": "B1 0.00 0.00 1.59; H2 -1.38 0.57 1.75; H3 -0.45 -1.83 1.30; H4 0.40 0.20 2.71; F5 -1.65 -2.41 1.42; Ir(s) -1.35 0.65 0.09; Ir(s) 0.73 -1.15 0.08; Ir(s) -1.70 -1.98 -0.70"}}, "run_times": ["a search for a fragment's poses with the learned potential PET-MAD (76 atoms): 160 s on 16 vCPUs (AMD EPYC).", "a search for a step's saddles with the learned potential PET-MAD (77 atoms): 1,582 s on 16 vCPUs (Intel Xeon).", "rev-vdW-DF2 search for a saddle and its ends in our DFT code, with the learned potential PET-MAD choosing the steps, 3 runs (77 atoms): 221 to 2,687 s each on 16 vCPUs (AMD EPYC).", "rev-vdW-DF2 relaxation of a slab in our DFT code (72 atoms): 37 s on 16 vCPUs (AMD EPYC).", "rev-vdW-DF2 single point on a slab in our DFT code, with a search for lower electronic states, 3 runs (72 to 77 atoms): 23 to 339 s each on 16 vCPUs (AMD EPYC).", "r²SCAN+rVV10 single point on a slab in our DFT code, with a search for lower electronic states, 2 runs (72 to 77 atoms): 120 to 395 s each on 16 vCPUs (AMD EPYC, Intel Xeon).", "optB88-vdW single point on a slab in our DFT code, with a search for lower electronic states, 2 runs (72 to 77 atoms): 48 to 164 s each on 16 vCPUs (AMD EPYC, Intel Xeon).", "RPBE single point on a slab in our DFT code, with a search for lower electronic states, 2 runs (72 to 77 atoms): 37 to 158 s each on 16 vCPUs (AMD EPYC, Intel Xeon).", "searches for saddles and their ends with a learned potential, and not DFT (77 atoms): 19 s on one shared H100.", "rev-vdW-DF2 force constants of an adsorbate by finite differences in our DFT code (77 atoms): 1,476 s on 16 vCPUs (Intel Xeon)."]}